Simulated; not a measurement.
{"formula": "Sr3SeF3", "space_group": "R-3", "property": "effective masses", "method": {"name": "r²SCAN without spin–orbit coupling or phonons, as the bare bands' conductivity masses, averaged over each edge's carriers at 300 K", "program": "The DFT code and BoltzTraP2 26.3.1", "known_error": "We have no test on bands as narrow as its holes', whose masses depend strongly on the functional, and whose real carriers often hop as small polarons, while in our tests the electrons' masses of 12 semiconductors were 8% off HSE06's."}, "notes": ["A carrier's mass is the harmonic mean over directions.", "The distance to the next band is the least at one k-point, among the states within 0.1 eV of the edge.", "Coordinates of k are in the reciprocal axes of the conventional cell."], "structure": {"cell": {"a": 7.284, "c": 21.085}, "sites": [["Sr", "18f", 0.0004, 0.3274, 0.0881], ["Se", "6c", 0, 0, 0.3333], ["F", "18f", 0.002, 0.3322, 0.2057]], "relaxed_in": "r²SCAN", "starting_structure": "a calculated one from the Alexandria database"}, "values": {"electron_mass_mₑ": 1.8, "electron_masses_by_direction_mₑ": {"in the ab plane": 1.6, "along c": 2.1}, "electron_density_of_states_mass_mₑ": 1.7, "effective_density_of_conduction_states_at_300_K_per_cm3": 5.5e+19, "conduction_bottom_at": "zone-boundary point k = (0, 0, 1.5)", "distance_to_the_next_conduction_band_eV": 0.49, "hole_mass_mₑ": 3.9, "hole_masses_by_direction_mₑ": {"in the ab plane": 3.3, "along c": 6.2}, "hole_density_of_states_mass_mₑ": 10, "effective_density_of_valence_states_at_300_K_per_cm3": 8.3e+20, "valence_top_at": "zone-boundary point k = (0, 0.5, 1)", "distance_to_the_next_valence_band_eV": 2.85}, "ground_state": {"method": "r²SCAN", "program": "dft", "energy_above_hull_meV_per_atom": 78, "magnetic_order": "none"}, "notes_on_the_results": {"notes": ["The remaining notes are on the crystal's structure and ground state.", "At its size, the gap in r²SCAN is typically 20 to 40% too narrow, by our tests, and can be under half the real one."]}, "run_times": {"this_property": ["r²SCAN single point with band energies, 5 runs (14 atoms, 81 k-points): from 8 s (bands at 35 k-points) to 24 s (bands at 271 k-points) on 16 vCPUs (AMD EPYC), summing to 93 s.", "BoltzTraP2, band interpolation and Boltzmann transport (14 atoms, 3 bands, 530 irreducible k-points): 6 s on 4 vCPUs (AMD EPYC).", "Together these used 25 vCPU-minutes."]}}